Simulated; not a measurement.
{"formula": "RbAcSnS3", "space_group": "P2_1/m", "property": "Mössbauer parameters", "of": {"nucleus": "119Sn"}, "method": {"name": "r²SCAN+rVV10", "program": "dft", "known_error": "In our tests its isomer shifts missed 27 measured ones by 0.12 mm/s on average, and its splittings were typically a quarter off, and too large for tin(II)."}, "notes": ["The parameters are for atoms at rest. Velocities are for the γ ray of 23.87 keV. The splitting has the sign of eQVzz, for the excited level's tabulated quadrupole moment Q of −132 mb (Stone, IAEA, INDC(NDS)-0833, 2021).", "The isomer shift is against CaSnO₃ or SnO₂, from the density at the nucleus by a straight line that is fitted to the measured shifts of 27 sites. How well it ranks similar crystals hasn't been tested.", "Spin–orbit coupling is left out, which can move the gradients at and beside Sn. In our tests it moved some heavy elements' by next to nothing, and Bi's in Bi₂Se₃ by over half.", "The remaining notes are on the crystal's structure and ground state.", "The gap in r²SCAN+rVV10 is typically 20 to 30% too narrow, by our tests."], "caution": "The crystal's structure or ground state is in some doubt; see the notes after the results.", "structure": {"cell": {"a": 8.462, "b": 4.241, "c": 11.584, "beta": 103.88}, "sites": [["Rb", "2e", 0.2543, 0.25, 0.2817], ["Ac", "2e", 0.6661, 0.25, 0.1459], ["Sn", "2e", 0.1415, 0.25, 0.565], ["S", "2e", 0.079, 0.25, 0.7667], ["S", "2e", 0.5832, 0.25, 0.8842], ["S", "2e", 0.6622, 0.25, 0.4053]], "relaxed_in": "r²SCAN+rVV10", "starting_structure": "a calculated one from the Alexandria database"}, "values": {"sites": {"Sn": {"isomer_shift_mm_per_s": 2.85, "quadrupole_splitting_mm_per_s": 1.15, "Vzz_1e21_V_per_m2": -13.9, "asymmetry": 0.07, "Vzz_axis": "at 37° to its shortest bond (to S)"}}}, "ground_state": {"method": "r²SCAN+rVV10", "program": "dft", "energy_above_hull_meV_per_atom": 65, "magnetic_order": "none"}, "notes_on_the_results": {"notes": ["By Löwdin's projections, Sn's valence shell holds 1.63 s and 1.96 p electrons, of which the p orbital along the axis of Vzz holds 0.75 electrons, and the two across it 0.60 each on average. These counts move charge from anions to cations, so they compare only between sites with like neighbours, and to about 0.03 electron. In our tests an imbalance of under 0.2 electron followed the gradient poorly. In a few test crystals an s electron was worth about +3.6 mm/s of shift, and a p electron −0.4.", "The remaining notes are on the crystal's structure and ground state.", "The crystal's strongest bonds, judged by their lengths, formed layers before its relaxation, and now form a three-dimensional network."]}, "run_times": {"this_property": ["r²SCAN+rVV10 single point with electric field gradients (12 atoms, 100 k-points): 22 s on 16 vCPUs (Intel Xeon).", "r²SCAN+rVV10 single point (12 atoms, 100 k-points): 30 s on 16 vCPUs (Intel Xeon).", "Together these used 14 vCPU-minutes."]}}